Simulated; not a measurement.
{"formula": "AgNiScF6", "space_group": "P-31c", "property": "infrared spectrum", "method": {"name": "r²SCAN+U (U = 2.4 eV on Ni), from the harmonic vibrations at Γ and the Born charges, with those charges from Berry phases, and with the electronic permittivity in HSE06", "program": "dft", "known_error": "In our tests of r²SCAN on 200 measured infrared and Raman lines of 41 crystals, half of the frequencies were within 1.6% and nine in ten within 7%, soft ones worst, but no intensity was compared with a measurement; none of those tests was on a magnet."}, "notes": ["In our tests HSE06's electronic permittivity was 5% below the measured one in MnO, and 7 to 25% below PBEsol+U's in four oxides.", "By symmetry, the optical modes are 3A1g + 8Eg, seen in Raman spectra alone; 5A2u + 9Eu, seen in infrared spectra alone; and 4A1u + 5A2g, seen in neither.", "Only a few kinds of bond are examined in naming a mode's motion, so it may also stretch others.", "The lines are at their harmonic, transverse frequencies. Stability away from Γ wasn't calculated. Intensities are areas, averaged over directions and for a mole of the formula as it's written. A relative one has the largest as 100, and is null where symmetry forbids the line. Brackets give the direction of the field that is absorbed. Only the main shares of the kinetic energy are given.", "The remaining notes are on the crystal's structure and ground state.", "In our tests on five chlorides and bromides, the gap in r²SCAN with a U was up to 1.5 eV too narrow. We have tested no fluoride, whose gap may be several eV too narrow.", "r²SCAN+U can choose the wrong magnetic order, or give one to a crystal that really has none."], "caution": "Some of these results are doubtful; see the notes after them.", "values": {"infrared_active_lines": 14, "strongest_line_cm-1": 369, "its_intensity_km_per_mol": 633, "total_intensity_km_per_mol": 2502, "highest_polar_longitudinal_frequency_cm-1": 567, "lines": [{"frequency_cm-1": 51, "symmetry": "Eg", "relative_intensity": null, "raman_active": true, "kinetic_energy": "F 53%, Ni 27%, Sc 20%"}, {"frequency_cm-1": 72, "symmetry": "A2u (∥ c)", "relative_intensity": 6, "raman_active": false, "kinetic_energy": "Ag 49%, F 44%"}, {"frequency_cm-1": 73, "symmetry": "A2g", "relative_intensity": null, "raman_active": false, "kinetic_energy": "F 60%, Ni 26%"}, {"frequency_cm-1": 74, "symmetry": "Eu (⊥ c)", "relative_intensity": 0, "raman_active": false, "kinetic_energy": "Ag 95%"}, {"frequency_cm-1": 98, "symmetry": "Eu (⊥ c)", "relative_intensity": 9, "raman_active": false, "kinetic_energy": "Ag 66%, F 20%"}, {"frequency_cm-1": 99, "symmetry": "A1u", "relative_intensity": null, "raman_active": false, "kinetic_energy": "Ag 98%"}, {"frequency_cm-1": 114, "symmetry": "Eu (⊥ c)", "relative_intensity": 0, "raman_active": false, "kinetic_energy": "F 94%"}, {"frequency_cm-1": 128, "symmetry": "Eg", "relative_intensity": null, "raman_active": true, "kinetic_energy": "F 98%"}, {"frequency_cm-1": 136, "symmetry": "A2g", "relative_intensity": null, "raman_active": false, "kinetic_energy": "Sc 40%, Ni 36%, F 24%"}, {"frequency_cm-1": 148, "symmetry": "A2u (∥ c)", "relative_intensity": 0, "raman_active": false, "kinetic_energy": "Sc 41%, Ni 34%, F 23%"}, {"frequency_cm-1": 179, "symmetry": "A2u (∥ c)", "relative_intensity": 0, "raman_active": false, "kinetic_energy": "F 67%, Ag 16%"}, {"frequency_cm-1": 182, "symmetry": "A1u", "relative_intensity": null, "raman_active": false, "kinetic_energy": "F 99%"}, {"frequency_cm-1": 188, "symmetry": "A2g", "relative_intensity": null, "raman_active": false, "kinetic_energy": "F 82%"}, {"frequency_cm-1": 194, "symmetry": "Eu (⊥ c)", "relative_intensity": 18, "raman_active": false, "kinetic_energy": "F 86%"}, {"frequency_cm-1": 195, "symmetry": "A1g", "relative_intensity": null, "raman_active": true, "kinetic_energy": "F 100%"}, {"frequency_cm-1": 204, "symmetry": "Eg", "relative_intensity": null, "raman_active": true, "kinetic_energy": "F 87%"}, {"frequency_cm-1": 260, "symmetry": "Eg", "relative_intensity": null, "raman_active": true, "kinetic_energy": "F 44%, Ni 29%, Sc 26%"}, {"frequency_cm-1": 263, "symmetry": "Eu (⊥ c)", "relative_intensity": 0, "raman_active": false, "kinetic_energy": "F 39%, Ni 33%, Sc 27%"}, {"frequency_cm-1": 287, "symmetry": "Eg", "relative_intensity": null, "raman_active": true, "kinetic_energy": "F 90%", "motion": "stretches Ni–F"}, {"frequency_cm-1": 298, "symmetry": "Eu (⊥ c)", "relative_intensity": 2, "raman_active": false, "kinetic_energy": "F 92%", "motion": "stretches Ni–F"}, {"frequency_cm-1": 353, "symmetry": "A2u (∥ c)", "relative_intensity": 10, "raman_active": false, "kinetic_energy": "F 76%, Ni 24%", "motion": "stretches Ni–F"}, {"frequency_cm-1": 358, "symmetry": "A2g", "relative_intensity": null, "raman_active": false, "kinetic_energy": "F 79%, Ni 18%", "motion": "stretches Ni–F"}, {"frequency_cm-1": 362, "symmetry": "Eg", "relative_intensity": null, "raman_active": true, "kinetic_energy": "F 99%", "motion": "stretches Sc–F"}, {"frequency_cm-1": 368, "symmetry": "Eg", "relative_intensity": null, "raman_active": true, "kinetic_energy": "F 69%, Ni 24%", "motion": "stretches Ni–F"}, {"frequency_cm-1": 369, "symmetry": "Eu (⊥ c)", "relative_intensity": 100, "raman_active": false, "kinetic_energy": "F 80%, Ni 15%", "motion": "stretches Ni–F"}, {"frequency_cm-1": 371, "symmetry": "Eu (⊥ c)", "relative_intensity": 84, "raman_active": false, "kinetic_energy": "F 88%", "motion": "stretches Sc–F"}, {"frequency_cm-1": 425, "symmetry": "A1g", "relative_intensity": null, "raman_active": true, "kinetic_energy": "F 100%", "motion": "stretches Ni–F"}, {"frequency_cm-1": 425, "symmetry": "A1u", "relative_intensity": null, "raman_active": false, "kinetic_energy": "F 99%", "motion": "stretches Ni–F"}, {"frequency_cm-1": 439, "symmetry": "A2u (∥ c)", "relative_intensity": 80, "raman_active": false, "kinetic_energy": "F 56%, Sc 38%", "motion": "stretches Sc–F"}, {"frequency_cm-1": 455, "symmetry": "Eg", "relative_intensity": null, "raman_active": true, "kinetic_energy": "F 59%, Sc 38%", "motion": "stretches Sc–F"}, {"frequency_cm-1": 460, "symmetry": "Eu (⊥ c)", "relative_intensity": 85, "raman_active": false, "kinetic_energy": "F 63%, Sc 34%", "motion": "stretches Sc–F"}, {"frequency_cm-1": 486, "symmetry": "A1u", "relative_intensity": null, "raman_active": false, "kinetic_energy": "F 100%", "motion": "stretches Sc–F"}, {"frequency_cm-1": 486, "symmetry": "A1g", "relative_intensity": null, "raman_active": true, "kinetic_energy": "F 100%", "motion": "stretches Sc–F"}, {"frequency_cm-1": 538, "symmetry": "A2g", "relative_intensity": null, "raman_active": false, "kinetic_energy": "F 56%, Sc 35%", "motion": "stretches Sc–F"}]}, "structure": {"cell": {"a": 5.392, "c": 10.129}, "sites": [["Ag", "2b", 0, 0, 0], ["Ni", "2c", "1/3", "2/3", 0.25], ["Sc", "2d", "2/3", "1/3", 0.25], ["F", "12i", 0.0018, 0.3704, 0.1436]], "relaxed_in": "r²SCAN+U (U = 2.4 eV on Ni)", "starting_structure": "a calculated one from the Alexandria database"}, "ground_state": {"method": "r²SCAN+U", "program": "dft", "energy_above_hull_meV_per_atom": 53, "magnetic_order": "ferromagnetic", "kind_of_order_is_decided_in_this_method": false}, "notes_on_the_results": {"notes": ["The second strongest line, at 460 cm⁻¹, is 85% as strong as the strongest, so a small error could make them change places.", "The Born charges, as means over directions and each element's atoms, are 1.39 for Ag, 2.05 for Ni, 3.55 for Sc and −1.16 for F. A line's dipole needn't follow from the mean Born charges, since their principal values run from −1.60 to −0.62 for F.", "The remaining notes are on the crystal's structure and ground state.", "The magnetic order is undecided, since the lowest states are too close to rank with confidence."]}, "run_times": {"this_property": ["r²SCAN+U finite-difference Γ-point phonons with their ground state (18 atoms, 48 k-points, spin-polarised): 1.7 min on 16 vCPUs (Intel Xeon).", "r²SCAN+U single point with Berry-phase polarisation (18 atoms, 75 k-points, spin-polarised): 15 s on 4 vCPUs (AMD EPYC).", "r²SCAN+U single point with Berry-phase polarisation, 9 runs (18 atoms, 75 k-points, spin-polarised): 22 to 63 s each on 16 vCPUs, summing to 5.9 min.", "HSE06 single point (18 atoms, 12 k-points, spin-polarised): 26 s on 16 vCPUs (Intel Xeon).", "HSE06 DFPT permittivity and Born charges with their ground state (18 atoms, 12 k-points, further k-points of its own for the field's response, spin-polarised): 5.2 min on 16 vCPUs (Intel Xeon).", "Together these used 3.6 vCPU-hours."]}}